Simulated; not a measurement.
{"formula": "Sr3WO6", "space_group": "R-3", "property": "orbital make-up of the electronic states", "method": {"name": "r²SCAN, with Löwdin's projections of the states", "program": "our DFT code", "known_error": "In our tests on 61 crystals, our DFT code and VASP agreed within 0.05 eV on a centre and 1 point on a share nine times in ten, but another choice of orbitals often changes a share by 10 to 60% of itself, and typically moves a centre by 0.1 eV, or by 0.3 for an early metal's d and 0.7 for a metal's p."}, "notes": ["Our DFT code projects the states on free atoms' orbitals, made orthogonal by Löwdin's method, and our own script averages over energy, so counts and shares are approximate.", "A shell's centre is the mean energy of the middle 80% of its filled states, over all its element's atoms, and its marks are the means around their 10% and 90% points. Its count includes its share of the bonds, so a formally empty shell has one too.", "What a shell has below the lowest energy that is counted, as in the 2s bands of N, O and F, is left out, so its count can be short.", "Energies are from the valence-band top, and states are counted down to −12 eV. A shell may have gaps between its marks, so its centre is a mean and needn't be a level. Weight in a distant band can pull a mark far out, and the centre too.", "The shares of the highest filled and the lowest empty state are means over any states that are degenerate with them. Those within 0.3 eV can differ, since a flatter band nearby can outweigh that state.", "The rest of the states lies in shells that aren't named, such as most elements' outer s, or in no orbital, as between the atoms. Most metals' empty p shells aren't projected on, so their neighbours' counts and shares take in part of that weight.", "The empty d shell of Sr is projected on for the shares, and not for the counts.", "The d shell of Sr is wide enough to take in part of the neighbours' states, so its weight in the filled states can be too high.", "These states are calculated without spin–orbit coupling, which would split W 5d.", "The remaining notes are on the crystal's structure and ground state.", "In a wide-gap oxide of Ti, V, Nb, Ta, Mo or W, the gap in r²SCAN is typically 0 to 15% below the measured edge of absorption, by our tests."], "structure": {"cell": {"a": 9.828, "c": 11.479}, "sites": [["Sr", "18f", 0.0403, 0.2696, 0.2061], ["W", "3a", 0, 0, 0], ["W", "3b", 0, 0, 0.5], ["O", "18f", 0.0256, 0.1707, 0.9013], ["O", "18f", 0.0259, 0.1764, 0.4071]], "relaxed_in": "r²SCAN", "starting_structure": "a calculated one from the Alexandria database"}, "values": {"filled_shells": {"W 5d": {"electrons_per_atom": 3.0, "centre_eV": -3.66, "lower_mark_eV": -4.1, "upper_mark_eV": -3.3}, "O 2p": {"electrons_per_atom": 5.1, "centre_eV": -1.63, "lower_mark_eV": -3.8, "upper_mark_eV": -0.3}}, "shares_within_0.3_eV_of_the_valence_band_top_percent": {"O 2p": 95, "Sr 4d": 3, "the rest": 2}, "shares_within_0.3_eV_of_the_conduction_band_bottom_percent": {"W 5d": 59, "O 2p": 21, "Sr 4d": 16, "the rest": 5}, "shares_of_the_highest_filled_state_percent": {"O 2p": 96, "Sr 4d": 1, "the rest": 2}, "shares_of_the_lowest_empty_state_percent": {"W 5d": 57, "Sr 4d": 23, "O 2p": 15, "the rest": 5}}, "ground_state": {"method": "r²SCAN", "program": "our DFT code", "energy_above_hull_meV_per_atom": 22, "magnetic_order": "none"}, "notes_on_the_results": {"notes": ["The remaining notes are on the crystal's structure and ground state.", "The crystal lies 22 meV per atom above another structure of this formula, one from the Materials Project in space group P1."]}, "run_times": {"this_property": ["Our DFT code, r²SCAN single point with density of states, 2 runs (20 atoms, 4×4×4 k-mesh, 8×8×8 k-mesh for the density of states): 22 to 24 s each on 16 vCPUs (AMD EPYC).", "Of these, the runs added for the analysis of the shells (methods run: r²SCAN) used 6.4 vCPU-minutes.", "Of these, the runs added for the analysis of the band edges (methods run: r²SCAN) used 5.9 vCPU-minutes.", "A calculation may also rest on runs that weren't added for it."]}}